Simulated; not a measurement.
{"formula": "Ba2Cu(PO4)2", "space_group": "C2/m", "property": "relaxed structure and formation energy", "method": {"name": "r²SCAN", "program": "dft", "known_error": "On oxides and halides in our tests, it missed measured formation enthalpies by 0.07 eV per atom and volumes by 1% on average. Its competing phases and elements may have used any of our builds. Put on one zero, their energies agreed within 0.13 meV per atom in nine of ten, but about one magnetic run in fifty ended in another state."}, "notes": ["A learned potential took the relaxation's first steps, and DFT finished it. No distortion of lower symmetry was looked for, except any that an order of spins or orbitals brings, so the crystal may be unstable against one.", "The hull is built from a list of measured and predicted phases of these elements, in the same method. Most of those were relaxed by a learned potential and then loosely by DFT, which in a few left the potential's cell as it was.", "In our tests the cohesive energies of 22 transition metals missed by 0.4 eV per atom on average, and a compound carries its elements' errors in proportion.", "A label such as O1 counts that element's sites, in the structure's order.", "The formation energy is relative to bcc Ba, fcc Cu, black P (measured enthalpies usually start from red P or else from white P, which lies higher) and O₂ molecules.", "Our list of phases has no other structure of this formula, so none was compared.", "Its gap is called direct or indirect in the zone of the magnetic cell, which is twice as large as the crystal's primitive cell and folds its bands.", "r²SCAN can choose the wrong magnetic order, or give one to a crystal that really has none."], "caution": "Some of these results are doubtful; see the notes after them.", "values": {"formation_energy_eV_per_atom": -2.682, "energy_above_hull_meV_per_atom": 0, "cohesive_energy_eV_per_atom": 5.56, "band_gap_eV": 1.89, "gap_is_direct": false, "least_direct_gap_eV": 1.93, "density_g_per_cm3": 4.21, "volume_Å3_per_atom": 16.03, "magnetic_order": "antiferromagnetic", "kind_of_order_is_decided_in_this_method": true, "net_moment_μB_per_formula_unit": 0.0, "dimensions_of_bonding": 3, "is_polar": false, "nearest_neighbours_Å": {"P–O": 1.52, "Cu–O": 1.94, "Ba–O": 2.63}, "neighbours": {"Ba": "9 O at 2.63 to 2.99 Å", "Cu": "4 O at 1.94 Å [CuO₄ square, angles 85 to 95°]", "P": "4 O (1 at 1.52, 1 at 1.54 and 2 at 1.56 Å)", "O1": "1 P at 1.54 Å and 3 Ba (2 at 2.78 and 1 at 2.99 Å)", "O2": "1 P at 1.52 Å and 2 Ba at 2.63 and 2.73 Å", "O3": "1 P at 1.56 Å, 1 Cu at 1.94 Å (P–O–Cu 128°) and 2 Ba at 2.87 and 2.92 Å"}, "shortest_distances_of_other_pairs_Å": {"Ba–Cu": 3.93}, "lowest_mixture_of_other_formulas": [{"formula": "Ba2P2O7", "space_group": "Pnma", "share_of_atoms": 0.846, "formation_energy_eV_per_atom": -3.018, "structure_is_from": "the Materials Project"}, {"formula": "CuO", "space_group": "C2/c", "share_of_atoms": 0.154, "formation_energy_eV_per_atom": -0.771, "structure_is_from": "the Materials Project"}], "energy_above_that_mixture_meV_per_atom": -9}, "structure": {"cell": {"a": 12.198, "b": 5.144, "c": 6.894, "beta": 105.61}, "sites": [["Ba", "4i", 0.3261, 0, 0.2854], ["Cu", "2a", 0, 0, 0], ["P", "4i", 0.3673, 0, 0.7987], ["O", "4i", 0.2455, 0, 0.6585], ["O", "4i", 0.4539, 0, 0.6768], ["O", "8j", 0.1215, 0.256, 0.0624]], "relaxed_in": "r²SCAN", "before_relaxation": {"source": "a calculated one from the Materials Project", "space_group": "C2/m", "cell": {"a": 12.235, "b": 5.143, "c": 6.916, "beta": 105.7}, "sites": [["Ba", "4i", 0.3264, 0, 0.2848], ["Cu", "2a", 0, 0, 0], ["P", "4i", 0.3673, 0, 0.7986], ["O", "4i", 0.2457, 0, 0.6595], ["O", "4i", 0.4531, 0, 0.6771], ["O", "8j", 0.1212, 0.2564, 0.0631]]}}, "notes_on_the_results": {"notes": ["Through its 9 O, Ba shares edges with 5 Ba, 1 Cu and 4 P, and corners with 2 Ba, 2 Cu and 1 P. Through its 4 O, Cu shares edges with 2 Ba, and corners with 4 Ba and 4 P. Through its 4 O, P shares edges with 4 Ba, and corners with 1 Ba and 2 Cu.", "The relaxed crystal is itself among the listed phases, one from the Materials Project, and the Materials Project or the COD lists a sample in its space group.", "Without a U, the gap in r²SCAN of a compound with moments on an open d shell can be several times too narrow."]}, "run_times": {"relaxation_and_ground_state": ["r²SCAN single point, 4 runs (13 atoms): from 6 s (50 k-points, light settings) to 13 s (50 k-points, spin-polarised) on 4 vCPUs (AMD EPYC), summing to 39 s.", "r²SCAN single point, 8 runs (spin-polarised): from 7 s (26 atoms, 24 k-points, light settings) to 26 s (26 atoms, 120 k-points) on 16 vCPUs (AMD EPYC), summing to 89 s.", "r²SCAN relaxation (13 atoms, 50 k-points, spin-polarised, 5 steps): 11 s on 16 vCPUs (AMD EPYC).", "r²SCAN single point with band energies, 2 runs (26 atoms, 120 k-points, spin-polarised): 47 s (bands at 114 k-points) and 50 s (bands at 84 k-points) on 16 vCPUs (AMD EPYC).", "Together these used 55 vCPU-minutes."]}}